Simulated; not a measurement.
{"formula": "ZnS", "space_group": "P6_3mc", "property": "Seebeck coefficient against doping and temperature", "of": {"carriers": "electrons"}, "method": {"name": "Boltzmann equation at a constant relaxation time, on r²SCAN's bands with spin–orbit coupling", "program": "The DFT code and BoltzTraP2 26.3.1"}, "notes": ["BoltzTraP2 interpolated the bands from 86 k-points that symmetry leaves distinct, and misses further points near the edges by about 1 meV.", "Each mass is that of one parabolic band with as many electrons and the same conductivity or Seebeck coefficient.", "The values without an axis are for grains of all orientations side by side.", "While one sign of carrier conducts, the coefficient depends on how the relaxation time changes with energy, and not on its length. The second set of values has scattering in proportion to the density of states, which in doped crystals missed measurements by more, nearly always falling short, and sometimes had the wrong sign.", "The highest power factor is sought among the dopings of 10¹⁷ to 10²¹ per cm³ that give the coefficient the carriers' own sign, and leave the Fermi level within 0.5 eV of the gap.", "Doping only moves the Fermi level in the static crystal's bands, which is crude at 10²¹ per cm³. Phonon drag and polarons are left out, and whether the crystal can be so doped or so heated isn't calculated.", "The remaining notes are on the crystal's structure and ground state.", "The gap in r²SCAN is typically 20 to 30% too narrow, by our tests."], "caution": "Some of these results are doubtful; see the notes after them.", "values": {"net_doping_per_cm3": [1e+18, 1e+19, 1e+20, 1e+21], "seebeck_coefficient_microvolt_per_K": {"300 K": [-289, -117, -31, null], "600 K": [-379, -191, -61, null], "900 K": [-434, -241, -89, null]}, "seebeck_coefficient_with_scattering_by_density_of_states_microvolt_per_K": {"300 K": [-239, -81, -13, null], "600 K": [-326, -144, -28, null], "900 K": [-378, -188, -45, null]}, "seebeck_coefficient_by_axis_microvolt_per_K": {"a": {"300 K": [-289, -117, -31, null], "600 K": [-378, -191, -60, null], "900 K": [-433, -241, -89, null]}, "c": {"300 K": [-289, -118, -31, null], "600 K": [-379, -192, -61, null], "900 K": [-434, -242, -90, null]}}, "conductivity_over_relaxation_time_1e18_per_ohm_m_s": {"300 K": [0.14, 1.3, 11, null], "600 K": [0.13, 1.3, 11, null], "900 K": [0.12, 1.2, 10, null]}, "conductivity_over_relaxation_time_by_axis_1e18_per_ohm_m_s": {"a": {"300 K": [0.13, 1.2, 10, null], "600 K": [0.12, 1.2, 10, null], "900 K": [0.12, 1.1, 9.8, null]}, "c": {"300 K": [0.15, 1.5, 12, null], "600 K": [0.14, 1.4, 12, null], "900 K": [0.14, 1.3, 12, null]}}, "fermi_level_above_the_conduction_band_bottom_eV": {"300 K": [-0.02, 0.08, 0.34, null], "600 K": [-0.1, 0.05, 0.34, null], "900 K": [-0.2, 0.0, 0.32, null]}, "conductivity_mass_in_electron_masses": {"300 K": [0.21, 0.21, 0.26, null], "600 K": [0.22, 0.22, 0.26, null], "900 K": [0.23, 0.23, 0.27, null]}, "seebeck_mass_in_electron_masses": {"300 K": [0.2, 0.2, 0.22, null], "600 K": [0.2, 0.21, 0.22, null], "900 K": [0.21, 0.21, 0.23, null]}, "highest_power_factor_over_relaxation_time_1e10_W_per_m_K2_s": {"300 K": 1.8, "600 K": 5.0, "900 K": 8.9}, "doping_at_that_power_factor_per_cm3": {"300 K": 7e+18, "600 K": 2e+19, "900 K": 4e+19}, "seebeck_coefficient_at_that_power_factor_microvolt_per_K": {"300 K": -137, "600 K": -135, "900 K": -136}, "gap_of_these_bands_eV": 2.76}, "structure": {"cell": {"a": 3.806, "c": 6.245}, "sites": [["Zn", "2b", "1/3", "2/3", 0], ["S", "2b", "1/3", "2/3", 0.3743]], "relaxed_in": "r²SCAN", "starting_structure": "a measured one from the Crystallography Open Database"}, "ground_state": {"method": "r²SCAN", "program": "dft", "energy_above_hull_meV_per_atom": 0, "magnetic_order": "none"}, "notes_on_the_results": {"notes": ["The bands have a gap of 2.76 eV, against a gap of 2.78 eV without spin–orbit coupling.", "Within 0.3 eV of their bottom, the conduction bands have minima at Γ (one valley).", "A null Seebeck coefficient at one doping is where the Fermi level would lie over 0.5 eV beyond the gap, which wasn't calculated."], "on_the_method": {"known_error": "In our only tests with gaps over 1 eV in r²SCAN, on three oxides and TiCoSb, whose gaps reach 2.2 eV, it fell short of all 14 measured coefficients, typically by a third."}}, "run_times": {"this_property": ["r²SCAN+SOC single point with band energies, 3 runs (4 atoms, 144 k-points): from 10 s (bands at 13 k-points) to 24 s (bands at 56 k-points) on 4 vCPUs, summing to 48 s.", "BoltzTraP2, band interpolation and Boltzmann transport (4 atoms, 14 bands, 86 irreducible k-points): 11 s on 4 vCPUs (AMD EPYC).", "BoltzTraP2, band interpolation and search for valleys (4 atoms, 14 bands, 86 irreducible k-points): 6 s on 4 vCPUs (AMD EPYC).", "Together these used 4.3 vCPU-minutes."]}}